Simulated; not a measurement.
{"formula": "Na4Ra3Sb4", "space_group": "Immm", "property": "Mössbauer parameters", "of": {"nucleus": "121Sb"}, "method": {"name": "r²SCAN+rVV10", "program": "dft", "known_error": "In our tests its isomer shifts missed 16 measured ones by 0.5 mm/s on average, and its quadrupole couplings missed 83 measured ones of various elements, three of them Sb's, by 10% in the median."}, "notes": ["The parameters are for atoms at rest. Velocities are for the γ ray of 37.13 keV. The coupling is eQVzz, for the ground level's tabulated quadrupole moment Q of −543 mb (Stone, IAEA, INDC(NDS)-0833, 2021). A site's number counts its element's sites in the structure's order.", "The isomer shift is against InSb, from the density at the nucleus by a straight line that is fitted to the measured shifts of 16 sites. In our tests that line put InSb itself at +0.47 mm/s, and not at zero. How well it ranks similar crystals hasn't been tested.", "Spin–orbit coupling is left out, which can move the gradients at and beside Sb. In our tests it moved some heavy elements' by next to nothing, and Bi's in Bi₂Se₃ by over half.", "The remaining notes are on the crystal's structure and ground state.", "Nearly all the compounds of Ra from which the hull is built are copies of like elements' compounds, so a missing competing phase is likelier than usual."], "caution": "The crystal's structure or ground state is in some doubt; see the notes after the results.", "structure": {"cell": {"a": 5.29, "b": 8.16, "c": 17.421}, "sites": [["Na", "8l", 0, 0.3022, 0.3246], ["Ra", "2a", 0, 0, 0], ["Ra", "4j", 0.5, 0, 0.3706], ["Sb", "4h", 0, 0.1764, 0.5], ["Sb", "4i", 0, 0, 0.2106]], "relaxed_in": "r²SCAN+rVV10", "starting_structure": "a guess, made by putting other elements into another crystal's structure, with its cell estimated from like compounds, by learned potentials and a fit to DFT's volumes"}, "values": {"sites": {"Sb1": {"isomer_shift_mm_per_s": 0.6, "quadrupole_coupling_mm_per_s": -19.61, "Vzz_1e21_V_per_m2": 44.7, "asymmetry": 0.01, "Vzz_axis": "along b (towards a neighbouring Sb)"}, "Sb2": {"isomer_shift_mm_per_s": 1.28, "quadrupole_coupling_mm_per_s": -2.05, "Vzz_1e21_V_per_m2": 4.68, "asymmetry": 0.16, "Vzz_axis": "along b"}}, "mean_isomer_shift_mm_per_s": 0.94}, "ground_state": {"method": "r²SCAN+rVV10", "program": "dft", "energy_above_hull_meV_per_atom": 0, "magnetic_order": "none"}, "notes_on_the_results": {"notes": ["By Löwdin's projections, Sb1's valence shell holds 1.55 s and 3.84 p electrons, of which the p orbital along the axis of Vzz holds 0.94 electrons, and the two across it 1.45 each on average; Sb2's valence shell holds 1.60 s and 4.38 p electrons, of which the p orbital along the axis of Vzz holds 1.44 electrons, and the two across it 1.47 each on average. These counts move charge from anions to cations, so they compare only between sites with like neighbours, and to about 0.03 electron. In our tests such counts followed large changes of a gradient, but not always those of about 10%. In a few test crystals an s electron was worth about −19 mm/s of shift, and a p electron +1.", "The remaining notes are on the crystal's structure and ground state.", "In r²SCAN+rVV10, a gap as narrow as this crystal's is often half the real one, or less."]}, "run_times": {"this_property": ["r²SCAN+rVV10 single point with electric field gradients (11 atoms, 120 k-points): 58 s on 4 vCPUs (Intel Xeon).", "r²SCAN+rVV10 single point (11 atoms, 120 k-points): 81 s on 4 vCPUs (Intel Xeon).", "Together these used 9.3 vCPU-minutes."]}}